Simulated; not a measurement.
{"material": "amorphous Ti₀.₆Ca₀.₄O₁.₆ on monolayer MoS₂", "family": "amorphous insulators on monolayer channels", "design": {"channel": "MoS2", "host": "Ti", "guest": "Ca", "share": 0.4, "nitrogen": 0}, "what": "one periodic stack of amorphous Ti₀.₆Ca₀.₄O₁.₆ and monolayer MoS₂, with two interfaces", "formula": "Ca18Mo12Ti27H8O76S24", "method": "A stack is periodic, with one perfect trigonal prismatic sheet of 12 formula units between the two faces of a film of the insulator. The film was melted and quenched alone by the learned potential PET-MAD, with every mass set to 25 u, and four hydrogens on each face, which extra anions balance (two H₂O in an oxide). Restraints kept it within 21 Å, the anions apart, and each hydrogen on an anion near its face. That potential, with D3's dispersion, laid the sheet on the film and set the stack's height. Then r²SCAN+rVV10 relaxed its atoms for up to about eight steps at Γ, and r²SCAN at one other k-point lined up the sheet and the film's middle by the potentials at their atoms. The insulator's edges are medians over 6 cells of the glass alone, which PET-MAD quenched and r²SCAN relaxed. They are from PBE0 with 1/ε∞ of exact exchange, in one snapshot of PET-MAD's zero-point and 300 K vibrations. The sheet is cut from the 2H crystal, as r²SCAN+rVV10 relaxes that. Its edges are the free sheet's in HSE06, each moved as spin–orbit coupling moves r²SCAN's. The code is our DFT code, but for the crystal, the spin–orbit shifts and the glass's ε∞, which are VASP's.", "check_against_measurements": {"summary": "This method failed its check, against 20 barriers for holes by photoemission on MoS₂ and WS₂ of one or more layers. A change of insulator was 1.31 eV off (root mean square), where 0.5 was allowed and predicting no change gives 1.28. The values were 1.0 eV off, and the worst, one each of TiO₂ and ZnO, 2.5 eV. Three changes of channel on silica were 0.95 eV off, against 0.57. Six conduction edges by internal photoemission were from 0.4 eV too low to 1.4 eV too high. These figures are from before hydrogen was tethered to the anions in the melt. The channel's gap, which the barrier for electrons subtracts, is unchecked, as are the density, the permittivity and the bonds.", "properties": {}}, "caveats": ["The barriers rest on the dipoles of the film's faces, which the potential and the assumed amount of hydrogen set, and the standard errors leave that out. The potential feels no long-range field, and nothing keeps a film unpolarised. So a stack's barriers are for the film's middle, between faces whose own can differ by 2 eV. An insulator that is grown on a sheet may meet it quite differently, and its screening of the sheet's gap isn't included.", "A stack has a gap if r²SCAN gives it over 0.3 eV at its one k-point. The others are averaged in, and the mean is unsound if they are the majority.", "By our own rule, a cell is partly crystallised if its cations' strongest Bragg peak is over half a perfect crystal's. Glassy ones have 0.15 to 0.4 of it, and some lie between.", "The hybrid's gaps of these glasses can miss those of real films by about 2 eV either way. Silica's is 9.9 eV against a measured 8.9 (Afanas'ev and Stesmans, 2000).", "The quick quench leaves defects in some films, such as molecules of water, or silicon with under four anions."], "against_photoemission": "This very pair wasn't compared. In the check's TiO₂ on monolayer MoS₂, the barrier for holes is within 0.1 eV of one group's measured value. In the check's TiO₂ on multilayer MoS₂, the barrier for holes is 2.49 eV above one group's measured value. Those two groups' measurements conflict by about 2.5 eV, once the calculated change with thickness is allowed for. This design may miss by another amount.", "this_stack": {"electron_barrier_ev": 2.115, "hole_barrier_ev": 1.286, "r2scan_gap_at_one_k_point_ev": 1.994}, "mean_of_all_stacks": {"electron_barrier_ev": 2.148, "hole_barrier_ev": 1.252, "percent_with_a_gap": 100.0}, "partly_crystallised": false, "strongest_bragg_peak_of_the_cations": 0.219, "closest_pair_across_without_hydrogen": {"atoms": "S–O", "angstrom": 2.91}, "hydrogens_on_no_anion": 0, "oxygens_with_two_or_more_hydrogens": 0, "quench_ps": 14.7, "structure_from_learned_potential": {"lattice_angstrom": [[11.0, 0.0, 0.0], [-5.5, 9.526, 0.0], [0.0, 0.0, 24.887]], "sites_fractional": [["Mo", 0.1608, 0.6688, 0.0616], ["S", 0.8278, 0.3347, 0.0002], ["S", 0.8268, 0.3362, 0.1251], ["Mo", 0.3267, 0.0022, 0.0621], ["S", 0.9936, 0.6687, 0.9993], ["S", 0.993, 0.67, 0.1225], ["Mo", 0.1601, 0.1675, 0.0632], ["S", 0.8271, 0.8359, 0.9995], ["S", 0.8287, 0.8364, 0.1247], ["Mo", 0.3265, 0.5007, 0.0634], ["S", 0.995, 0.1697, 0.0006], ["S", 0.9937, 0.1686, 0.1255], ["Mo", 0.4938, 0.8365, 0.0618], ["S", 0.1599, 0.4998, 0.0007], ["S", 0.1605, 0.5032, 0.1255], ["Mo", 0.494, 0.3348, 0.0631], ["S", 0.161, 0.0034, 0.9997], ["S", 0.1604, 0.0011, 0.1249], ["Mo", 0.6623, 0.6689, 0.0627], ["S", 0.326, 0.3336, 0.0015], ["S", 0.3272, 0.3345, 0.1259], ["Mo", 0.8277, 0.0023, 0.0625], ["S", 0.4947, 0.6668, 0.0014], ["S", 0.495, 0.6715, 0.1244], ["Mo", 0.661, 0.1691, 0.0625], ["S", 0.3272, 0.8364, 0.9993], ["S", 0.3266, 0.8361, 0.1241], ["Mo", 0.8262, 0.5009, 0.0619], ["S", 0.4945, 0.1691, 0.0001], ["S", 0.4937, 0.1679, 0.125], ["Mo", 0.9945, 0.8372, 0.0615], ["S", 0.6596, 0.5013, 0.9999], ["S", 0.6615, 0.5023, 0.1253], ["Mo", 0.9935, 0.3351, 0.0632], ["S", 0.6613, 0.0029, 0.9998], ["S", 0.6603, 0.0025, 0.1247], ["Ti", 0.4869, 0.3077, 0.3208], ["Ti", 0.7877, 0.8649, 0.8492], ["O", 0.7556, 0.3955, 0.4715], ["Ti", 0.6384, 0.965, 0.4248], ["Ti", 0.4441, 0.6705, 0.2723], ["Ca", 0.2278, 0.7251, 0.4113], ["O", 0.4774, 0.4008, 0.7843], ["O", 0.9016, 0.3213, 0.3262], ["O", 0.3517, 0.5684, 0.8029], ["O", 0.7205, 0.4111, 0.7203], ["O", 0.6838, 0.6099, 0.6086], ["Ti", 0.2853, 0.5378, 0.57], ["O", 0.2618, 0.8579, 0.33], ["O", 0.3779, 0.482, 0.699], ["O", 0.0569, 0.7782, 0.4368], ["Ti", 0.8041, 0.8252, 0.4751], ["Ti", 0.3979, 0.2851, 0.8446], ["O", 0.3141, 0.9242, 0.4763], ["Ti", 0.4796, 0.6546, 0.4036], ["Ti", 0.367, 0.0962, 0.6786], ["O", 0.8682, 0.8575, 0.4017], ["O", 0.7536, 0.8482, 0.5482], ["O", 0.3277, 0.3918, 0.5999], ["O", 0.6275, 0.7126, 0.8812], ["O", 0.1238, 0.829, 0.5468], ["Ti", 0.1515, 0.4326, 0.4685], ["Ca", 0.142, 0.355, 0.3402], ["O", 0.9381, 0.5185, 0.5872], ["O", 0.546, 0.6798, 0.3342], ["Ca", 0.603, 0.1924, 0.5301], ["Ti", 0.8946, 0.4388, 0.7249], ["Ti", 0.7232, 0.1259, 0.6543], ["O", 0.0437, 0.623, 0.2387], ["Ti", 0.9622, 0.3776, 0.5987], ["O", 0.8853, 0.3128, 0.67], ["O", 0.2326, 0.6457, 0.5189], ["Ti", 0.2039, 0.3325, 0.6616], ["O", 0.1874, 0.9459, 0.6807], ["Ca", 0.0505, 0.7336, 0.6356], ["O", 0.0404, 0.6277, 0.3434], ["O", 0.6907, 0.8721, 0.7916], ["O", 0.4811, 0.944, 0.5602], ["O", 0.7932, 0.2014, 0.5813], ["O", 0.6256, 0.8552, 0.2557], ["O", 0.8732, 0.0617, 0.8661], ["O", 0.1695, 0.053, 0.4138], ["O", 0.6983, 0.7531, 0.6951], ["Ca", 0.1994, 0.0344, 0.3221], ["Ti", 0.6521, 0.8791, 0.7215], ["Ca", 0.9255, 0.0975, 0.5446], ["Ca", 0.3402, 0.2906, 0.4345], ["O", 0.7873, 0.5644, 0.3754], ["Ti", 0.6691, 0.4689, 0.4319], ["O", 0.7036, 0.0333, 0.3585], ["O", 0.5128, 0.3578, 0.5151], ["O", 0.0607, 0.3584, 0.5385], ["O", 0.0006, 0.1007, 0.3435], ["Ca", 0.8262, 0.2768, 0.4159], ["O", 0.0327, 0.4823, 0.4435], ["O", 0.6158, 0.7825, 0.4562], ["O", 0.4069, 0.4198, 0.8893], ["Ca", 0.1376, 0.9926, 0.7944], ["O", 0.4694, 0.8104, 0.7034], ["O", 0.4559, 0.5408, 0.2326], ["Ti", 0.3709, 0.2702, 0.5609], ["Ca", 0.7924, 0.8872, 0.3186], ["Ti", 0.4445, 0.5968, 0.8692], ["O", 0.9903, 0.9603, 0.494], ["O", 0.3158, 0.294, 0.3365], ["O", 0.9948, 0.0219, 0.7335], ["Ca", 0.4955, 0.9731, 0.3114], ["Ca", 0.566, 0.5921, 0.5286], ["Ti", 0.7535, 0.7899, 0.6194], ["O", 0.2598, 0.5762, 0.3057], ["O", 0.4365, 0.1954, 0.6084], ["O", 0.8805, 0.3455, 0.7853], ["O", 0.5647, 0.2689, 0.859], ["Ti", 0.1953, 0.7006, 0.2887], ["Ca", 0.9519, 0.5961, 0.5013], ["O", 0.7726, 0.6488, 0.4828], ["O", 0.4551, 0.6842, 0.5921], ["Ti", 0.2897, 0.8276, 0.5392], ["O", 0.7361, 0.0831, 0.7272], ["O", 0.3258, 0.4724, 0.5087], ["O", 0.5499, 0.3099, 0.3925], ["O", 0.2879, 0.5407, 0.4116], ["O", 0.9748, 0.8309, 0.3124], ["O", 0.9439, 0.8728, 0.6302], ["Ca", 0.9489, 0.183, 0.7789], ["O", 0.6223, 0.0994, 0.4549], ["O", 0.1582, 0.4742, 0.6313], ["O", 0.3652, 0.7824, 0.2482], ["O", 0.2925, 0.0863, 0.8649], ["O", 0.1048, 0.2664, 0.4337], ["O", 0.5259, 0.5234, 0.4305], ["Ti", 0.0668, 0.0318, 0.671], ["Ca", 0.6359, 0.2209, 0.7783], ["O", 0.0441, 0.1703, 0.6314], ["O", 0.3453, 0.6634, 0.905], ["Ti", 0.9981, 0.0636, 0.4127], ["O", 0.2601, 0.1996, 0.6822], ["O", 0.8394, 0.0507, 0.4533], ["Ca", 0.5995, 0.515, 0.6942], ["O", 0.5376, 0.0649, 0.6568], ["O", 0.2821, 0.777, 0.6223], ["Ca", 0.8423, 0.4826, 0.2907], ["O", 0.2222, 0.2376, 0.8091], ["O", 0.2492, 0.1352, 0.5162], ["O", 0.9283, 0.8447, 0.8341], ["O", 0.0441, 0.612, 0.7126], ["O", 0.4605, 0.8235, 0.3964], ["O", 0.692, 0.9445, 0.6387], ["O", 0.4339, 0.1359, 0.2964], ["O", 0.1358, 0.3515, 0.7299], ["Ti", 0.9574, 0.7301, 0.3708], ["Ti", 0.3136, 0.4071, 0.7669], ["Ti", 0.1566, 0.9531, 0.4795], ["O", 0.6173, 0.4336, 0.2775], ["Ti", 0.4711, 0.855, 0.6242], ["O", 0.414, 0.1207, 0.7458], ["Ca", 0.2524, 0.6201, 0.71], ["H", 0.6249, 0.8862, 0.2196], ["H", 0.0583, 0.6351, 0.2004], ["H", 0.5176, 0.5039, 0.2451], ["H", 0.8465, 0.2212, 0.3194], ["H", 0.635, 0.3406, 0.8816], ["H", 0.2499, 0.6325, 0.8947], ["H", 0.3476, 0.0572, 0.8855], ["H", 0.934, 0.0994, 0.897]]}, "structure_after_r2scan": {"lattice_angstrom": [[11.0, 0.0, 0.0], [-5.5, 9.526, 0.0], [0.0, 0.0, 24.887]], "sites_fractional": [["Mo", 0.0788, 0.6265, 0.066], ["S", 0.7454, 0.2928, 0.0036], ["S", 0.7457, 0.2932, 0.1295], ["Mo", 0.2453, 0.9601, 0.0666], ["S", 0.9119, 0.6265, 0.0034], ["S", 0.9113, 0.6259, 0.1288], ["Mo", 0.0788, 0.1258, 0.0672], ["S", 0.7465, 0.793, 0.0036], ["S", 0.7454, 0.7925, 0.1293], ["Mo", 0.2454, 0.459, 0.0662], ["S", 0.9128, 0.1261, 0.0038], ["S", 0.9111, 0.1256, 0.1295], ["Mo", 0.412, 0.7933, 0.0654], ["S", 0.0781, 0.4587, 0.0035], ["S", 0.0791, 0.459, 0.1287], ["Mo", 0.4123, 0.2931, 0.0668], ["S", 0.0786, 0.96, 0.0039], ["S", 0.0789, 0.9591, 0.1298], ["Mo", 0.5794, 0.6261, 0.0664], ["S", 0.244, 0.2905, 0.0043], ["S", 0.246, 0.2936, 0.1298], ["Mo", 0.7453, 0.9591, 0.0663], ["S", 0.4129, 0.6252, 0.0041], ["S", 0.412, 0.6277, 0.1281], ["Mo", 0.5791, 0.1265, 0.0666], ["S", 0.2447, 0.7942, 0.0033], ["S", 0.247, 0.7939, 0.1283], ["Mo", 0.7454, 0.4594, 0.0664], ["S", 0.4124, 0.1264, 0.0041], ["S", 0.4124, 0.1265, 0.1296], ["Mo", 0.9124, 0.7931, 0.0665], ["S", 0.579, 0.4592, 0.0037], ["S", 0.5795, 0.4599, 0.1292], ["Mo", 0.9118, 0.2926, 0.0665], ["S", 0.5796, 0.9607, 0.0032], ["S", 0.578, 0.9587, 0.1287], ["Ti", 0.5223, 0.3234, 0.317], ["Ti", 0.743, 0.8611, 0.8533], ["O", 0.7887, 0.4087, 0.4681], ["Ti", 0.6737, 0.9797, 0.4229], ["Ti", 0.4788, 0.6872, 0.271], ["Ca", 0.2605, 0.7333, 0.4059], ["O", 0.4673, 0.3871, 0.799], ["O", 0.9392, 0.339, 0.322], ["O", 0.3502, 0.5773, 0.8087], ["O", 0.7454, 0.4677, 0.717], ["O", 0.7235, 0.6261, 0.5972], ["Ti", 0.3131, 0.533, 0.5713], ["O", 0.2961, 0.8736, 0.3256], ["O", 0.4007, 0.4962, 0.7077], ["O", 0.0918, 0.7897, 0.4323], ["Ti", 0.8457, 0.8449, 0.4715], ["Ti", 0.3736, 0.2963, 0.8615], ["O", 0.3457, 0.924, 0.4702], ["Ti", 0.517, 0.6711, 0.3996], ["Ti", 0.4164, 0.1252, 0.6726], ["O", 0.9084, 0.8738, 0.3975], ["O", 0.7965, 0.8669, 0.5435], ["O", 0.3663, 0.4079, 0.6079], ["O", 0.5766, 0.7525, 0.8927], ["O", 0.1546, 0.8316, 0.5404], ["Ti", 0.1859, 0.4464, 0.4679], ["Ca", 0.1773, 0.3706, 0.3395], ["O", 0.9707, 0.5279, 0.5838], ["O", 0.5866, 0.6951, 0.3308], ["Ca", 0.6363, 0.2062, 0.5296], ["Ti", 0.902, 0.4582, 0.7193], ["Ti", 0.7503, 0.1271, 0.6502], ["O", 0.0752, 0.6337, 0.2351], ["Ti", 0.9922, 0.3874, 0.599], ["O", 0.895, 0.3218, 0.6689], ["O", 0.272, 0.6432, 0.513], ["Ti", 0.2293, 0.3364, 0.6657], ["O", 0.2348, 0.9683, 0.6718], ["Ca", 0.0863, 0.752, 0.6308], ["O", 0.0745, 0.6418, 0.3396], ["O", 0.6717, 0.8382, 0.7875], ["O", 0.5064, 0.947, 0.5533], ["O", 0.8299, 0.2079, 0.5788], ["O", 0.657, 0.8779, 0.2564], ["O", 0.8714, 0.067, 0.8532], ["O", 0.2109, 0.0683, 0.4108], ["O", 0.7112, 0.7462, 0.6865], ["Ca", 0.2326, 0.0521, 0.3183], ["Ti", 0.6673, 0.8702, 0.7157], ["Ca", 0.9656, 0.1105, 0.5435], ["Ca", 0.3779, 0.3053, 0.4314], ["O", 0.822, 0.5791, 0.3715], ["Ti", 0.7045, 0.4851, 0.4288], ["O", 0.7404, 0.055, 0.3574], ["O", 0.5525, 0.3764, 0.5101], ["O", 0.0969, 0.3707, 0.539], ["O", 0.042, 0.1184, 0.3412], ["Ca", 0.8521, 0.2899, 0.4105], ["O", 0.0629, 0.4865, 0.4407], ["O", 0.6528, 0.7965, 0.4518], ["O", 0.393, 0.4426, 0.9026], ["Ca", 0.0734, 0.0028, 0.8257], ["O", 0.4886, 0.8157, 0.6958], ["O", 0.491, 0.5582, 0.2304], ["Ti", 0.4077, 0.2991, 0.5547], ["Ca", 0.8337, 0.9101, 0.3155], ["Ti", 0.404, 0.607, 0.8799], ["O", 0.0336, 0.9788, 0.4896], ["O", 0.3527, 0.3117, 0.3337], ["O", 0.0291, 0.0261, 0.7397], ["Ca", 0.5301, 0.9881, 0.3095], ["Ca", 0.6006, 0.616, 0.5208], ["Ti", 0.7893, 0.8028, 0.6152], ["O", 0.3002, 0.5989, 0.3082], ["O", 0.4874, 0.2498, 0.6104], ["O", 0.8772, 0.3667, 0.7815], ["O", 0.5425, 0.2802, 0.8779], ["Ti", 0.2292, 0.7162, 0.2855], ["Ca", 0.9816, 0.6061, 0.4978], ["O", 0.809, 0.6653, 0.4773], ["O", 0.4853, 0.6875, 0.5873], ["Ti", 0.3187, 0.8239, 0.5336], ["O", 0.7714, 0.0697, 0.719], ["O", 0.3552, 0.4503, 0.5129], ["O", 0.5884, 0.3257, 0.3878], ["O", 0.3263, 0.5538, 0.4136], ["O", 0.0093, 0.8454, 0.3075], ["O", 0.9765, 0.887, 0.6326], ["Ca", 0.9526, 0.2073, 0.7724], ["O", 0.6583, 0.1126, 0.4547], ["O", 0.185, 0.4788, 0.6318], ["O", 0.3958, 0.7912, 0.2432], ["O", 0.2645, 0.0952, 0.88], ["O", 0.1436, 0.2792, 0.4326], ["O", 0.5602, 0.5377, 0.427], ["Ti", 0.1057, 0.0401, 0.6769], ["Ca", 0.6451, 0.3279, 0.7914], ["O", 0.0752, 0.1767, 0.6356], ["O", 0.2644, 0.6368, 0.9058], ["Ti", 0.039, 0.0803, 0.4111], ["O", 0.2924, 0.2153, 0.6878], ["O", 0.8747, 0.0589, 0.4508], ["Ca", 0.5938, 0.5031, 0.6691], ["O", 0.567, 0.0713, 0.6463], ["O", 0.3065, 0.7731, 0.6139], ["Ca", 0.8771, 0.5001, 0.2874], ["O", 0.2104, 0.2586, 0.8224], ["O", 0.2982, 0.1432, 0.5159], ["O", 0.8708, 0.8163, 0.8561], ["O", 0.0646, 0.6202, 0.7067], ["O", 0.4969, 0.8377, 0.3919], ["O", 0.711, 0.9417, 0.6305], ["O", 0.4681, 0.1505, 0.2937], ["O", 0.1539, 0.3611, 0.7315], ["Ti", 0.9909, 0.7461, 0.3668], ["Ti", 0.3243, 0.4192, 0.7729], ["Ti", 0.1976, 0.9629, 0.4754], ["O", 0.6515, 0.4498, 0.2729], ["Ti", 0.499, 0.8586, 0.6176], ["O", 0.4932, 0.1702, 0.7342], ["Ca", 0.2722, 0.6304, 0.7082], ["H", 0.6487, 0.9076, 0.2208], ["H", 0.0981, 0.6364, 0.1977], ["H", 0.5543, 0.5229, 0.2433], ["H", 0.8854, 0.2396, 0.3138], ["H", 0.5909, 0.3203, 0.9112], ["H", 0.1859, 0.6116, 0.8821], ["H", 0.3228, 0.0673, 0.899], ["H", 0.9099, 0.1151, 0.8867]]}, "definitions": "The barrier for holes is the channel's valence edge less the insulator's, and that for electrons is the insulator's conduction edge less the channel's. By our own rule, the glass's valence edge passes over one filled level for every 20 anions, which in oxides usually puts it 0.2 to 0.7 eV under the highest, and with nitrogen can put it further. Its conduction edge passes over up to as many empty levels that are spread over fewer than ten atoms.", "run_times": ["r²SCAN and HSE06 on the channel in our DFT code, 2 runs (3 to 12 atoms): 8 to 30 s each on 16 vCPUs (AMD EPYC, Intel Xeon).", "melt, quench and vibrations of the glass with PET-MAD, 6 runs (104 atoms): 1,650 to 1,858 s each on 4 vCPUs (AMD EPYC).", "r²SCAN relaxation of the glass in our DFT code, 6 runs (104 atoms): 216 to 1,390 s each on 16 vCPUs (AMD EPYC, Intel Xeon).", "levels of the glass in our DFT code, once with HSE06 and twice with dielectric-dependent PBE0, 6 runs (104 atoms): 281 to 527 s each on 16 vCPUs (AMD EPYC, Intel Xeon).", "melt and quench of the film with PET-MAD, 16 runs (129 atoms): 1,978 to 2,831 s each on 4 vCPUs (AMD EPYC).", "relaxation of the sheet on the film with PET-MAD and D3, 16 runs (165 atoms): 422 to 698 s each on 4 vCPUs (AMD EPYC).", "r²SCAN+rVV10 relaxation of the stack in our DFT code, 15 runs (165 atoms): 76 to 164 s each on 16 vCPUs (AMD EPYC, Intel Xeon).", "r²SCAN+rVV10 relaxation of the stack in our DFT code, with no result as it stopped with an error, 2 runs: 243 to 334 s each on 16 vCPUs (AMD EPYC)."]}